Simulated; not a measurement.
{"formula": "Co2V2O7", "space_group": "P2_1/c", "property": "infrared spectrum", "method": {"name": "r²SCAN+U (U = 2.3 eV on Co and 1 eV on V), from the harmonic vibrations at Γ and the Born charges, with those charges from Berry phases, and with the electronic permittivity in HSE06", "program": "dft", "known_error": "In our tests of r²SCAN on 200 measured infrared and Raman lines of 41 crystals, half of the frequencies were within 1.6% and nine in ten within 7%, soft ones worst, but no intensity was compared with a measurement; none of those tests was on a magnet."}, "notes": ["In our tests HSE06's electronic permittivity was 5% below the measured one in MnO, and 7 to 25% below PBEsol+U's in four oxides.", "By symmetry, the optical modes are 33Ag + 33Bg, seen in Raman spectra alone; and 32Au + 31Bu, seen in infrared spectra alone.", "Only a few kinds of bond are examined in naming a mode's motion, so it may also stretch others.", "The lines are at their harmonic, transverse frequencies. Stability away from Γ wasn't calculated. Intensities are areas, averaged over directions and for a mole of the formula as it's written. A relative one has the largest as 100, and is null where symmetry forbids the line. Brackets give the direction of the field that is absorbed. Only the main shares of the kinetic energy are given.", "The remaining notes are on the crystal's structure and ground state.", "In our tests on oxides, the gap in r²SCAN with a U missed measured ones by 0.5 eV on average, and was about as often too wide as too narrow.", "r²SCAN+U can choose the wrong magnetic order, or give one to a crystal that really has none."], "caution": "Some of these results are doubtful; see the notes after them.", "structure": {"cell": {"a": 6.61, "b": 8.365, "c": 9.477, "beta": 100.61}, "sites": [["Co", "4e", 0.1462, 0.1215, 0.4636], ["Co", "4e", 0.3058, 0.1118, 0.1798], ["V", "4e", 0.194, 0.0195, 0.8136], ["V", "4e", 0.3612, 0.7418, 0.031], ["O", "4e", 0.0281, 0.0798, 0.2471], ["O", "4e", 0.1484, 0.6224, 0.9943], ["O", "4e", 0.1727, 0.1305, 0.9596], ["O", "4e", 0.2521, 0.1418, 0.6834], ["O", "4e", 0.3235, 0.6258, 0.6515], ["O", "4e", 0.3922, 0.6305, 0.3769], ["O", "4e", 0.4291, 0.1287, 0.3972]], "relaxed_in": "r²SCAN+U (U = 2.3 eV on Co and 1 eV on V)", "starting_structure": "a measured one from the Crystallography Open Database"}, "values": {"infrared_active_lines": 63, "strongest_line_cm-1": 789, "its_intensity_km_per_mol": 2048, "total_intensity_km_per_mol": 9321, "highest_polar_longitudinal_frequency_cm-1": 986, "lines": [{"frequency_cm-1": 102, "symmetry": "Bu (⊥ b)", "relative_intensity": 0, "raman_active": false, "kinetic_energy": "Co 52%, O 26%, V 21%"}, {"frequency_cm-1": 102, "symmetry": "Bg", "relative_intensity": null, "raman_active": true, "kinetic_energy": "Co 52%, V 25%, O 23%"}, {"frequency_cm-1": 102, "symmetry": "Au (∥ b)", "relative_intensity": 0, "raman_active": false, "kinetic_energy": "Co 40%, O 31%, V 29%"}, {"frequency_cm-1": 103, "symmetry": "Ag", "relative_intensity": null, "raman_active": true, "kinetic_energy": "Co 58%, O 22%, V 19%"}, {"frequency_cm-1": 112, "symmetry": "Ag", "relative_intensity": null, "raman_active": true, "kinetic_energy": "Co 53%, O 30%, V 17%"}, {"frequency_cm-1": 115, "symmetry": "Au (∥ b)", "relative_intensity": 0, "raman_active": false, "kinetic_energy": "Co 56%, V 24%, O 20%"}, {"frequency_cm-1": 116, "symmetry": "Bg", "relative_intensity": null, "raman_active": true, "kinetic_energy": "Co 39%, V 31%, O 30%"}, {"frequency_cm-1": 117, "symmetry": "Ag", "relative_intensity": null, "raman_active": true, "kinetic_energy": "O 58%, V 25%, Co 17%"}, {"frequency_cm-1": 128, "symmetry": "Bg", "relative_intensity": null, "raman_active": true, "kinetic_energy": "V 40%, O 38%, Co 23%"}, {"frequency_cm-1": 130, "symmetry": "Bu (⊥ b)", "relative_intensity": 0, "raman_active": false, "kinetic_energy": "Co 40%, O 32%, V 28%"}, {"frequency_cm-1": 130, "symmetry": "Bg", "relative_intensity": null, "raman_active": true, "kinetic_energy": "O 53%, Co 31%, V 16%"}, {"frequency_cm-1": 131, "symmetry": "Au (∥ b)", "relative_intensity": 0, "raman_active": false, "kinetic_energy": "Co 54%, O 33%"}, {"frequency_cm-1": 135, "symmetry": "Ag", "relative_intensity": null, "raman_active": true, "kinetic_energy": "Co 53%, O 29%, V 18%"}, {"frequency_cm-1": 144, "symmetry": "Ag", "relative_intensity": null, "raman_active": true, "kinetic_energy": "O 50%, Co 26%, V 24%"}, {"frequency_cm-1": 154, "symmetry": "Au (∥ b)", "relative_intensity": 0, "raman_active": false, "kinetic_energy": "V 51%, O 45%", "motion": "shifts V₂O₇ groups"}, {"frequency_cm-1": 155, "symmetry": "Bg", "relative_intensity": null, "raman_active": true, "kinetic_energy": "Co 44%, O 37%, V 19%"}, {"frequency_cm-1": 160, "symmetry": "Ag", "relative_intensity": null, "raman_active": true, "kinetic_energy": "Co 55%, O 31%"}, {"frequency_cm-1": 160, "symmetry": "Bu (⊥ b)", "relative_intensity": 0, "raman_active": false, "kinetic_energy": "O 53%, Co 32%, V 15%"}, {"frequency_cm-1": 162, "symmetry": "Au (∥ b)", "relative_intensity": 0, "raman_active": false, "kinetic_energy": "O 47%, Co 36%, V 18%"}, {"frequency_cm-1": 166, "symmetry": "Ag", "relative_intensity": null, "raman_active": true, "kinetic_energy": "V 49%, O 41%", "motion": "shifts V₂O₇ groups"}, {"frequency_cm-1": 168, "symmetry": "Au (∥ b)", "relative_intensity": 0, "raman_active": false, "kinetic_energy": "Co 44%, O 41%, V 15%"}, {"frequency_cm-1": 171, "symmetry": "Bg", "relative_intensity": null, "raman_active": true, "kinetic_energy": "Co 63%, O 32%"}, {"frequency_cm-1": 173, "symmetry": "Bu (⊥ b)", "relative_intensity": 1, "raman_active": false, "kinetic_energy": "O 39%, Co 33%, V 29%"}, {"frequency_cm-1": 173, "symmetry": "Ag", "relative_intensity": null, "raman_active": true, "kinetic_energy": "Co 38%, O 33%, V 29%"}, {"frequency_cm-1": 178, "symmetry": "Bg", "relative_intensity": null, "raman_active": true, "kinetic_energy": "Co 44%, V 31%, O 25%"}, {"frequency_cm-1": 182, "symmetry": "Bg", "relative_intensity": null, "raman_active": true, "kinetic_energy": "Co 63%, O 19%, V 18%"}, {"frequency_cm-1": 185, "symmetry": "Au (∥ b)", "relative_intensity": 0, "raman_active": false, "kinetic_energy": "Co 77%, O 17%"}, {"frequency_cm-1": 185, "symmetry": "Bu (⊥ b)", "relative_intensity": 0, "raman_active": false, "kinetic_energy": "Co 53%, O 43%"}, {"frequency_cm-1": 190, "symmetry": "Ag", "relative_intensity": null, "raman_active": true, "kinetic_energy": "Co 39%, V 31%, O 30%"}, {"frequency_cm-1": 195, "symmetry": "Bu (⊥ b)", "relative_intensity": 4, "raman_active": false, "kinetic_energy": "Co 54%, O 35%"}, {"frequency_cm-1": 205, "symmetry": "Bu (⊥ b)", "relative_intensity": 2, "raman_active": false, "kinetic_energy": "O 49%, V 29%, Co 22%"}, {"frequency_cm-1": 206, "symmetry": "Au (∥ b)", "relative_intensity": 0, "raman_active": false, "kinetic_energy": "O 54%, Co 33%"}, {"frequency_cm-1": 207, "symmetry": "Bg", "relative_intensity": null, "raman_active": true, "kinetic_energy": "O 54%, Co 30%, V 16%"}, {"frequency_cm-1": 216, "symmetry": "Bu (⊥ b)", "relative_intensity": 1, "raman_active": false, "kinetic_energy": "O 49%, V 30%, Co 21%"}, {"frequency_cm-1": 217, "symmetry": "Ag", "relative_intensity": null, "raman_active": true, "kinetic_energy": "O 50%, Co 31%, V 19%"}, {"frequency_cm-1": 221, "symmetry": "Bg", "relative_intensity": null, "raman_active": true, "kinetic_energy": "O 60%, V 25%"}, {"frequency_cm-1": 223, "symmetry": "Au (∥ b)", "relative_intensity": 0, "raman_active": false, "kinetic_energy": "O 47%, V 36%, Co 18%"}, {"frequency_cm-1": 224, "symmetry": "Bg", "relative_intensity": null, "raman_active": true, "kinetic_energy": "O 48%, Co 37%, V 15%"}, {"frequency_cm-1": 225, "symmetry": "Bu (⊥ b)", "relative_intensity": 4, "raman_active": false, "kinetic_energy": "Co 55%, O 40%"}, {"frequency_cm-1": 227, "symmetry": "Ag", "relative_intensity": null, "raman_active": true, "kinetic_energy": "Co 52%, O 38%"}, {"frequency_cm-1": 243, "symmetry": "Au (∥ b)", "relative_intensity": 7, "raman_active": false, "kinetic_energy": "O 50%, Co 31%, V 19%"}, {"frequency_cm-1": 244, "symmetry": "Bu (⊥ b)", "relative_intensity": 10, "raman_active": false, "kinetic_energy": "O 58%, Co 29%"}, {"frequency_cm-1": 248, "symmetry": "Bu (⊥ b)", "relative_intensity": 3, "raman_active": false, "kinetic_energy": "O 55%, Co 30%, V 15%"}, {"frequency_cm-1": 248, "symmetry": "Au (∥ b)", "relative_intensity": 1, "raman_active": false, "kinetic_energy": "O 70%, Co 18%"}, {"frequency_cm-1": 250, "symmetry": "Bg", "relative_intensity": null, "raman_active": true, "kinetic_energy": "O 69%, V 20%", "motion": "bends V₂O₇ groups"}, {"frequency_cm-1": 259, "symmetry": "Au (∥ b)", "relative_intensity": 2, "raman_active": false, "kinetic_energy": "Co 54%, O 39%"}, {"frequency_cm-1": 263, "symmetry": "Ag", "relative_intensity": null, "raman_active": true, "kinetic_energy": "O 53%, Co 37%"}, {"frequency_cm-1": 269, "symmetry": "Bu (⊥ b)", "relative_intensity": 4, "raman_active": false, "kinetic_energy": "O 61%, V 20%, Co 19%"}, {"frequency_cm-1": 270, "symmetry": "Bg", "relative_intensity": null, "raman_active": true, "kinetic_energy": "O 43%, Co 39%, V 18%", "motion": "stretches Co–O"}, {"frequency_cm-1": 274, "symmetry": "Bg", "relative_intensity": null, "raman_active": true, "kinetic_energy": "O 71%, Co 15%", "motion": "bends V₂O₇ groups"}, {"frequency_cm-1": 275, "symmetry": "Au (∥ b)", "relative_intensity": 2, "raman_active": false, "kinetic_energy": "O 78%", "motion": "bends V₂O₇ groups"}, {"frequency_cm-1": 276, "symmetry": "Ag", "relative_intensity": null, "raman_active": true, "kinetic_energy": "O 73%, Co 15%", "motion": "bends V₂O₇ groups"}, {"frequency_cm-1": 282, "symmetry": "Ag", "relative_intensity": null, "raman_active": true, "kinetic_energy": "O 59%, Co 23%, V 18%", "motion": "bends V₂O₇ groups"}, {"frequency_cm-1": 284, "symmetry": "Bu (⊥ b)", "relative_intensity": 1, "raman_active": false, "kinetic_energy": "O 60%, V 26%", "motion": "bends V₂O₇ groups"}, {"frequency_cm-1": 285, "symmetry": "Au (∥ b)", "relative_intensity": 0, "raman_active": false, "kinetic_energy": "O 56%, Co 26%, V 18%", "motion": "stretches Co–O"}, {"frequency_cm-1": 286, "symmetry": "Bg", "relative_intensity": null, "raman_active": true, "kinetic_energy": "O 65%, V 24%", "motion": "bends V₂O₇ groups"}, {"frequency_cm-1": 290, "symmetry": "Bg", "relative_intensity": null, "raman_active": true, "kinetic_energy": "O 46%, Co 37%, V 17%", "motion": "stretches Co–O"}, {"frequency_cm-1": 292, "symmetry": "Au (∥ b)", "relative_intensity": 0, "raman_active": false, "kinetic_energy": "O 76%", "motion": "bends V₂O₇ groups"}, {"frequency_cm-1": 292, "symmetry": "Ag", "relative_intensity": null, "raman_active": true, "kinetic_energy": "O 69%, Co 25%", "motion": "bends V₂O₇ groups"}, {"frequency_cm-1": 295, "symmetry": "Bu (⊥ b)", "relative_intensity": 1, "raman_active": false, "kinetic_energy": "O 78%", "motion": "bends V₂O₇ groups"}, {"frequency_cm-1": 297, "symmetry": "Ag", "relative_intensity": null, "raman_active": true, "kinetic_energy": "O 49%, V 27%, Co 24%", "motion": "bends V₂O₇ groups"}, {"frequency_cm-1": 306, "symmetry": "Au (∥ b)", "relative_intensity": 0, "raman_active": false, "kinetic_energy": "O 73%", "motion": "bends V₂O₇ groups"}, {"frequency_cm-1": 313, "symmetry": "Bu (⊥ b)", "relative_intensity": 2, "raman_active": false, "kinetic_energy": "O 57%, Co 24%, V 19%", "motion": "bends V₂O₇ groups"}, {"frequency_cm-1": 316, "symmetry": "Bg", "relative_intensity": null, "raman_active": true, "kinetic_energy": "O 80%", "motion": "bends V₂O₇ groups"}, {"frequency_cm-1": 322, "symmetry": "Ag", "relative_intensity": null, "raman_active": true, "kinetic_energy": "O 88%", "motion": "bends V₂O₇ groups"}, {"frequency_cm-1": 324, "symmetry": "Ag", "relative_intensity": null, "raman_active": true, "kinetic_energy": "O 79%", "motion": "bends V₂O₇ groups"}, {"frequency_cm-1": 326, "symmetry": "Au (∥ b)", "relative_intensity": 2, "raman_active": false, "kinetic_energy": "O 88%", "motion": "stretches Co–O"}, {"frequency_cm-1": 336, "symmetry": "Bg", "relative_intensity": null, "raman_active": true, "kinetic_energy": "O 81%", "motion": "bends V₂O₇ groups"}, {"frequency_cm-1": 336, "symmetry": "Au (∥ b)", "relative_intensity": 3, "raman_active": false, "kinetic_energy": "O 84%", "motion": "bends V₂O₇ groups"}, {"frequency_cm-1": 345, "symmetry": "Ag", "relative_intensity": null, "raman_active": true, "kinetic_energy": "O 82%", "motion": "bends V₂O₇ groups"}, {"frequency_cm-1": 347, "symmetry": "Bu (⊥ b)", "relative_intensity": 0, "raman_active": false, "kinetic_energy": "O 81%", "motion": "bends V₂O₇ groups"}, {"frequency_cm-1": 349, "symmetry": "Bu (⊥ b)", "relative_intensity": 0, "raman_active": false, "kinetic_energy": "O 83%", "motion": "bends V₂O₇ groups"}, {"frequency_cm-1": 352, "symmetry": "Au (∥ b)", "relative_intensity": 0, "raman_active": false, "kinetic_energy": "O 78%, V 16%", "motion": "bends V₂O₇ groups"}, {"frequency_cm-1": 358, "symmetry": "Ag", "relative_intensity": null, "raman_active": true, "kinetic_energy": "O 88%", "motion": "bends V₂O₇ groups"}, {"frequency_cm-1": 360, "symmetry": "Bg", "relative_intensity": null, "raman_active": true, "kinetic_energy": "O 86%", "motion": "bends V₂O₇ groups"}, {"frequency_cm-1": 360, "symmetry": "Bu (⊥ b)", "relative_intensity": 4, "raman_active": false, "kinetic_energy": "O 88%", "motion": "bends V₂O₇ groups"}, {"frequency_cm-1": 369, "symmetry": "Au (∥ b)", "relative_intensity": 4, "raman_active": false, "kinetic_energy": "O 88%", "motion": "bends V₂O₇ groups"}, {"frequency_cm-1": 371, "symmetry": "Bg", "relative_intensity": null, "raman_active": true, "kinetic_energy": "O 91%", "motion": "bends V₂O₇ groups"}, {"frequency_cm-1": 381, "symmetry": "Bu (⊥ b)", "relative_intensity": 2, "raman_active": false, "kinetic_energy": "O 88%", "motion": "bends V₂O₇ groups"}, {"frequency_cm-1": 389, "symmetry": "Ag", "relative_intensity": null, "raman_active": true, "kinetic_energy": "O 88%", "motion": "bends V₂O₇ groups"}, {"frequency_cm-1": 390, "symmetry": "Bu (⊥ b)", "relative_intensity": 3, "raman_active": false, "kinetic_energy": "O 89%", "motion": "bends V₂O₇ groups"}, {"frequency_cm-1": 390, "symmetry": "Au (∥ b)", "relative_intensity": 0, "raman_active": false, "kinetic_energy": "O 89%", "motion": "bends V₂O₇ groups"}, {"frequency_cm-1": 391, "symmetry": "Bg", "relative_intensity": null, "raman_active": true, "kinetic_energy": "O 84%", "motion": "bends V₂O₇ groups"}, {"frequency_cm-1": 403, "symmetry": "Ag", "relative_intensity": null, "raman_active": true, "kinetic_energy": "O 89%", "motion": "bends V₂O₇ groups"}, {"frequency_cm-1": 405, "symmetry": "Bg", "relative_intensity": null, "raman_active": true, "kinetic_energy": "O 87%", "motion": "bends V₂O₇ groups"}, {"frequency_cm-1": 411, "symmetry": "Ag", "relative_intensity": null, "raman_active": true, "kinetic_energy": "O 89%", "motion": "bends V₂O₇ groups"}, {"frequency_cm-1": 412, "symmetry": "Bg", "relative_intensity": null, "raman_active": true, "kinetic_energy": "O 93%", "motion": "bends V₂O₇ groups"}, {"frequency_cm-1": 417, "symmetry": "Au (∥ b)", "relative_intensity": 0, "raman_active": false, "kinetic_energy": "O 86%", "motion": "bends V₂O₇ groups"}, {"frequency_cm-1": 422, "symmetry": "Bg", "relative_intensity": null, "raman_active": true, "kinetic_energy": "O 92%", "motion": "bends V₂O₇ groups"}, {"frequency_cm-1": 427, "symmetry": "Bu (⊥ b)", "relative_intensity": 6, "raman_active": false, "kinetic_energy": "O 81%", "motion": "bends V₂O₇ groups"}, {"frequency_cm-1": 430, "symmetry": "Ag", "relative_intensity": null, "raman_active": true, "kinetic_energy": "O 93%", "motion": "bends V₂O₇ groups"}, {"frequency_cm-1": 431, "symmetry": "Bu (⊥ b)", "relative_intensity": 0, "raman_active": false, "kinetic_energy": "O 95%", "motion": "bends V₂O₇ groups"}, {"frequency_cm-1": 438, "symmetry": "Bg", "relative_intensity": null, "raman_active": true, "kinetic_energy": "O 94%", "motion": "bends V₂O₇ groups"}, {"frequency_cm-1": 447, "symmetry": "Au (∥ b)", "relative_intensity": 2, "raman_active": false, "kinetic_energy": "O 91%", "motion": "bends V₂O₇ groups"}, {"frequency_cm-1": 447, "symmetry": "Ag", "relative_intensity": null, "raman_active": true, "kinetic_energy": "O 95%", "motion": "bends V₂O₇ groups"}, {"frequency_cm-1": 448, "symmetry": "Bu (⊥ b)", "relative_intensity": 0, "raman_active": false, "kinetic_energy": "O 94%", "motion": "bends V₂O₇ groups"}, {"frequency_cm-1": 458, "symmetry": "Au (∥ b)", "relative_intensity": 0, "raman_active": false, "kinetic_energy": "O 91%", "motion": "bends V₂O₇ groups"}, {"frequency_cm-1": 566, "symmetry": "Ag", "relative_intensity": null, "raman_active": true, "kinetic_energy": "O 69%, V 31%", "motion": "stretches V–O symmetrically"}, {"frequency_cm-1": 568, "symmetry": "Bu (⊥ b)", "relative_intensity": 7, "raman_active": false, "kinetic_energy": "O 73%, V 27%", "motion": "stretches V–O symmetrically"}, {"frequency_cm-1": 584, "symmetry": "Au (∥ b)", "relative_intensity": 1, "raman_active": false, "kinetic_energy": "O 70%, V 30%", "motion": "stretches V–O symmetrically"}, {"frequency_cm-1": 591, "symmetry": "Bg", "relative_intensity": null, "raman_active": true, "kinetic_energy": "O 69%, V 30%", "motion": "stretches V–O symmetrically"}, {"frequency_cm-1": 628, "symmetry": "Ag", "relative_intensity": null, "raman_active": true, "kinetic_energy": "O 74%, V 26%", "motion": "stretches V–O antisymmetrically"}, {"frequency_cm-1": 634, "symmetry": "Bg", "relative_intensity": null, "raman_active": true, "kinetic_energy": "O 74%, V 26%", "motion": "stretches V–O antisymmetrically"}, {"frequency_cm-1": 646, "symmetry": "Bu (⊥ b)", "relative_intensity": 40, "raman_active": false, "kinetic_energy": "O 74%, V 26%", "motion": "stretches V–O antisymmetrically"}, {"frequency_cm-1": 659, "symmetry": "Au (∥ b)", "relative_intensity": 63, "raman_active": false, "kinetic_energy": "O 73%, V 26%", "motion": "stretches V–O antisymmetrically"}, {"frequency_cm-1": 771, "symmetry": "Ag", "relative_intensity": null, "raman_active": true, "kinetic_energy": "O 66%, V 34%", "motion": "stretches V–O antisymmetrically"}, {"frequency_cm-1": 774, "symmetry": "Bu (⊥ b)", "relative_intensity": 62, "raman_active": false, "kinetic_energy": "O 63%, V 37%", "motion": "stretches V–O antisymmetrically"}, {"frequency_cm-1": 778, "symmetry": "Au (∥ b)", "relative_intensity": 41, "raman_active": false, "kinetic_energy": "O 66%, V 34%", "motion": "stretches V–O antisymmetrically"}, {"frequency_cm-1": 787, "symmetry": "Bg", "relative_intensity": null, "raman_active": true, "kinetic_energy": "O 69%, V 30%", "motion": "stretches V–O antisymmetrically"}, {"frequency_cm-1": 789, "symmetry": "Bu (⊥ b)", "relative_intensity": 100, "raman_active": false, "kinetic_energy": "O 66%, V 34%", "motion": "stretches V–O antisymmetrically"}, {"frequency_cm-1": 797, "symmetry": "Ag", "relative_intensity": null, "raman_active": true, "kinetic_energy": "O 67%, V 33%", "motion": "stretches V–O antisymmetrically"}, {"frequency_cm-1": 809, "symmetry": "Ag", "relative_intensity": null, "raman_active": true, "kinetic_energy": "O 68%, V 32%", "motion": "stretches V–O antisymmetrically"}, {"frequency_cm-1": 811, "symmetry": "Au (∥ b)", "relative_intensity": 16, "raman_active": false, "kinetic_energy": "O 75%, V 25%", "motion": "stretches V–O"}, {"frequency_cm-1": 820, "symmetry": "Bu (⊥ b)", "relative_intensity": 6, "raman_active": false, "kinetic_energy": "O 80%, V 20%", "motion": "stretches V–O"}, {"frequency_cm-1": 821, "symmetry": "Bg", "relative_intensity": null, "raman_active": true, "kinetic_energy": "O 72%, V 27%", "motion": "stretches V–O antisymmetrically"}, {"frequency_cm-1": 821, "symmetry": "Au (∥ b)", "relative_intensity": 3, "raman_active": false, "kinetic_energy": "O 72%, V 28%", "motion": "stretches V–O antisymmetrically"}, {"frequency_cm-1": 850, "symmetry": "Ag", "relative_intensity": null, "raman_active": true, "kinetic_energy": "O 86%", "motion": "stretches V–O"}, {"frequency_cm-1": 851, "symmetry": "Au (∥ b)", "relative_intensity": 2, "raman_active": false, "kinetic_energy": "O 76%, V 24%", "motion": "stretches V–O"}, {"frequency_cm-1": 855, "symmetry": "Au (∥ b)", "relative_intensity": 0, "raman_active": false, "kinetic_energy": "O 85%", "motion": "stretches V–O"}, {"frequency_cm-1": 857, "symmetry": "Bg", "relative_intensity": null, "raman_active": true, "kinetic_energy": "O 85%", "motion": "stretches V–O"}, {"frequency_cm-1": 861, "symmetry": "Bu (⊥ b)", "relative_intensity": 0, "raman_active": false, "kinetic_energy": "O 90%", "motion": "stretches V–O symmetrically"}, {"frequency_cm-1": 870, "symmetry": "Bg", "relative_intensity": null, "raman_active": true, "kinetic_energy": "O 79%, V 21%", "motion": "stretches V–O"}, {"frequency_cm-1": 879, "symmetry": "Ag", "relative_intensity": null, "raman_active": true, "kinetic_energy": "O 83%, V 17%", "motion": "stretches V–O"}, {"frequency_cm-1": 883, "symmetry": "Bu (⊥ b)", "relative_intensity": 8, "raman_active": false, "kinetic_energy": "O 75%, V 24%", "motion": "stretches V–O"}, {"frequency_cm-1": 884, "symmetry": "Bg", "relative_intensity": null, "raman_active": true, "kinetic_energy": "O 74%, V 25%", "motion": "stretches V–O antisymmetrically"}, {"frequency_cm-1": 928, "symmetry": "Ag", "relative_intensity": null, "raman_active": true, "kinetic_energy": "O 80%, V 20%", "motion": "stretches V–O"}, {"frequency_cm-1": 948, "symmetry": "Bu (⊥ b)", "relative_intensity": 9, "raman_active": false, "kinetic_energy": "O 78%, V 22%", "motion": "stretches V–O"}, {"frequency_cm-1": 949, "symmetry": "Au (∥ b)", "relative_intensity": 18, "raman_active": false, "kinetic_energy": "O 79%, V 21%", "motion": "stretches V–O"}, {"frequency_cm-1": 956, "symmetry": "Bg", "relative_intensity": null, "raman_active": true, "kinetic_energy": "O 75%, V 25%", "motion": "stretches V–O antisymmetrically"}]}, "ground_state": {"method": "r²SCAN+U", "program": "dft", "energy_above_hull_meV_per_atom": 0, "magnetic_order": "antiferromagnetic"}, "notes_on_the_results": {"notes": ["Those differ slightly, which adds to the error of any difference between the runs, and can by itself fail a check.", "The Born charges, as means over directions and each element's atoms, are 2.52 for Co, 4.01 for V and −1.87 for O. A line's dipole needn't follow from the mean Born charges, since their principal values run from 1.91 to 3.16 for Co, from 2.84 to 4.89 for V and from −4.14 to −0.65 for O."]}, "run_times": {"this_property": ["r²SCAN+U finite-difference Γ-point phonons with their ground state (44 atoms, 36 k-points, spin-polarised): 2.0 h on 16 vCPUs (AMD EPYC).", "r²SCAN+U single point with Berry-phase polarisation, 57 runs (44 atoms, 60 k-points, spin-polarised): 9.2 to 17 min each on 16 vCPUs, summing to 12 h.", "r²SCAN+U single point with Berry-phase polarisation, 10 runs (44 atoms, 60 k-points, spin-polarised): 1.9 to 2.7 min each on 16 vCPUs (AMD EPYC), summing to 24 min.", "HSE06 single point (44 atoms, 12 k-points, spin-polarised): 27 min on 16 vCPUs (AMD EPYC).", "HSE06 DFPT permittivity and Born charges with their ground state (44 atoms, 12 k-points, further k-points of its own for the field's response, spin-polarised): 21 min on 32 vCPUs (AMD EPYC).", "Together these used 252 vCPU-hours."]}}